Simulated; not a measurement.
{"formula": "GeIBr", "space_group": "P3m1", "property": "relaxed structure and formation energy", "method": {"name": "r²SCAN+rVV10", "program": "dft", "known_error": "On layered crystals in our tests, it missed measured formation enthalpies by 0.08 eV per atom and volumes by 1.9% on average. Its competing phases and elements may have used any of our builds. Put on one zero, their energies agreed within 0.13 meV per atom in nine of ten, but about one magnetic run in fifty ended in another state."}, "notes": ["A learned potential took the relaxation's first steps, and DFT finished it. No distortion of lower symmetry was looked for, except any that an order of spins or orbitals brings, so the crystal may be unstable against one.", "The values with spin–orbit coupling rest on a further run, with no atom moved. All the others leave it out.", "The hull is built from a list of measured and predicted phases of these elements, in the same method. Most of those were relaxed by a learned potential and then loosely by DFT, which in a few left the potential's cell as it was.", "Our list of phases has no other structure of this formula, so none was compared.", "The gap of a halide in r²SCAN+rVV10 is typically 25 to 35% too narrow, by our tests.", "With spin–orbit coupling a gap in r²SCAN+rVV10 is usually too narrow, so it needn't be nearer the real one than the gap without."], "structure": {"cell": {"a": 4.116, "c": 6.577}, "sites": [["Ge", "1a", 0, 0, 0], ["I", "1b", "1/3", "2/3", 0.2723], ["Br", "1c", "2/3", "1/3", 0.7639]], "relaxed_in": "r²SCAN+rVV10", "before_relaxation": {"source": "a calculated one from the Open Quantum Materials Database", "space_group": "P3m1", "cell": {"a": 4.182, "c": 7.296}, "sites": [["Ge", "1a", 0, 0, 0], ["I", "1b", "1/3", "2/3", 0.2469], ["Br", "1c", "2/3", "1/3", 0.788]]}}, "values": {"formation_energy_eV_per_atom": -0.425, "energy_above_hull_meV_per_atom": 10, "cohesive_energy_eV_per_atom": 2.76, "band_gap_eV": 2.36, "gap_is_direct": false, "least_direct_gap_eV": 2.39, "density_g_per_cm3": 4.81, "volume_Å3_per_atom": 32.17, "magnetic_order": "none", "formation_energy_with_spin_orbit_eV_per_atom": -0.416, "band_gap_with_spin_orbit_eV": 2.22, "least_direct_gap_with_spin_orbit_eV": 2.26, "dimensions_of_bonding": 2, "is_polar": true, "nearest_neighbours_Å": {"Ge–Br": 2.84, "Ge–I": 2.98}, "neighbours": {"Ge": "3 Br at 2.84 Å and 3 I at 2.98 Å [GeBr₃I₃ octahedron]", "I": "3 Ge at 2.98 Å", "Br": "3 Ge at 2.84 Å"}, "lowest_mixture_of_other_formulas": [{"formula": "GeBr2", "space_group": "P2_1/c", "share_of_atoms": 0.5, "formation_energy_eV_per_atom": -0.563, "structure_is_from": "the Materials Project"}, {"formula": "GeI2", "space_group": "R-3m", "share_of_atoms": 0.5, "formation_energy_eV_per_atom": -0.307, "structure_is_from": "the Materials Project"}], "energy_above_that_mixture_meV_per_atom": 10}, "notes_on_the_results": {"notes": ["Through its 3 I and 3 Br, Ge shares edges with 6 Ge.", "The strongest bonds, judged by their lengths, form layers, and the shortest contact between those is I–Br at 4.01 Å.", "The formation energy is relative to diamond Ge, solid I₂ and solid Br₂.", "No moments survive from a start with parallel spins.", "The band gap is indirect, from a point near k = (0.07, 0.03, 0.48) to A. At their nearest, the two edges' k-points lie 0.16 Å⁻¹ apart. The least direct gap lies at A. Here k is in the reciprocal axes of the conventional cell."]}, "run_times": {"relaxation_and_ground_state": ["The learned potential PET-MAD, first guess at the structure, which DFT may not use (3 atoms): 11 s on 4 vCPUs (Intel Xeon).", "r²SCAN+rVV10 single point, 2 runs (3 atoms): 5 s (144 k-points, spin-polarised) and 9 s (75 k-points) on 4 vCPUs (Intel Xeon).", "r²SCAN+rVV10 relaxation, 2 runs (3 atoms): 10 s (144 k-points, 7 steps) and 12 s (450 k-points, 5 steps) on 4 vCPUs.", "r²SCAN+rVV10 single point with band energies, 4 runs (3 atoms, 144 k-points): from 5 s (bands at 10 k-points) to 7 s (bands at 50 k-points) on 4 vCPUs (AMD EPYC), summing to 25 s.", "r²SCAN+rVV10+SOC single point with band energies (3 atoms, 75 k-points, bands at 10 k-points): 6 s on 4 vCPUs (AMD EPYC).", "r²SCAN+rVV10+SOC single point with band energies (3 atoms, 75 k-points, with a search for the band edges over many further k-points): 4 s on 16 vCPUs (AMD EPYC).", "Together these used 6.3 vCPU-minutes."]}}